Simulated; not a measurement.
{"formula": "SrNb8O14", "space_group": "Pbam", "property": "lattice thermal conductivity", "of": {"temperature_K": 300}, "method": {"name": "the phonons' Boltzmann equation with three-phonon, four-phonon and isotope scattering, and wave-like tunnelling between branches, on forces from r²SCAN", "program": "The DFT code, phono3py 4.13 and FourPhonon 1.3, with our own scripts for the force constants", "known_error": "In our test of r²SCAN near 300 K on 44 crystals that are bonded in three dimensions, it lay typically 13% above single crystals' measured values and 50% above polycrystals', and one in ten was off by a factor of 2."}, "notes": ["The conductivity is a mean over directions, for the perfect lattice as it is at 0 K, whether or not that survives to this temperature.", "The force constants were fitted to the forces in 36 randomly displaced supercells, with Born charges found by perturbation theory with r²SCAN.", "The strongest bonds set the cubic forces' share, which says little of a loosely held atom.", "The carriers' medians are weighted by the heat that each mode carries, and that of the free path needn't be the product of the other two. These medians follow whichever modes still carry the heat, so more scattering can raise them.", "Branches are counted from the lowest at each wavevector.", "The phonons' mesh has 105 wavevectors, and a listed mode's share of the heat is that of all its equivalent wavevectors together. The modes nearest Γ also stand for the longer waves that the mesh misses, so their shares, and those of the lowest frequencies, depend on the mesh.", "Tunnelling between branches is in the conductivity, and is left out of the shares of the heat and of the medians.", "The grains' walls are taken to scatter every phonon. The values by axis within one grain have the bulk crystal's tunnelling.", "Wavevectors q are in the reciprocal axes of the conventional cell."], "caution": "The crystal's structure or ground state is in some doubt; see the notes after the results.", "values": {"conductivity_W_per_m_K": 3.6, "conductivity_by_axis_W_per_m_K": {"a": 3.1, "b": 2.8, "c": 4.9}, "isotopically_pure_conductivity_W_per_m_K": 3.6, "conductivity_in_100_nm_grains_W_per_m_K": 2.6, "conductivity_by_axis_within_one_100_nm_grain_W_per_m_K": {"a": 2.0, "b": 2.2, "c": 3.6}, "frequency_below_which_heat_is_carried_in_100_nm_grains_cm-1": {"50%": 90, "90%": 258}, "percent_of_heat_by_the_lowest_three_branches_in_100_nm_grains": 34, "lattice_thermal_diffusivity_mm2_per_s": 1.4, "isochoric_heat_capacity_MJ_per_m3_K": 2.62, "heat_carriers": {"median_free_path_nm": 23, "median_speed_km_per_s": 3.3, "median_lifetime_ps": 7.1, "percent_of_heat_capacity_that_carries_half_the_heat": 0.42}, "frequency_below_which_heat_is_carried_cm-1": {"50%": 64, "90%": 212}, "percent_of_heat_by_frequency_cm-1": {"0 to 50": 37, "50 to 100": 30, "100 to 150": 15, "150 to 200": 7, "200 to 250": 3, "250 to 300": 3, "over 300": 5}, "percent_of_heat_by_branch": {"1": 21, "2": 16, "3": 10, "4": 9, "5": 3, "6": 4, "7 to 138": 37}, "modes_that_carry_the_most_heat": [{"branch": 4, "at": "q = (0, 0, 1/7)", "equivalent_wavevectors": 2, "frequency_cm-1": 61, "speed_km_per_s": 6.8, "lifetime_ps": 22, "percent_of_heat": 7.8}, {"branch": 1, "at": "q = (1/5, 0, 1/7)", "equivalent_wavevectors": 4, "frequency_cm-1": 39, "speed_km_per_s": 3.5, "lifetime_ps": 35, "percent_of_heat": 5.6}, {"branch": 1, "at": "q = (1/5, 0, 0)", "equivalent_wavevectors": 2, "frequency_cm-1": 31, "speed_km_per_s": 4.2, "lifetime_ps": 48, "percent_of_heat": 5.5}, {"branch": 3, "at": "q = (1/5, 0, 0)", "equivalent_wavevectors": 2, "frequency_cm-1": 44, "speed_km_per_s": 5.9, "lifetime_ps": 23, "percent_of_heat": 5.2}, {"branch": 2, "at": "q = (0, 1/3, 0)", "equivalent_wavevectors": 2, "frequency_cm-1": 47, "speed_km_per_s": 4.2, "lifetime_ps": 20, "percent_of_heat": 4.0}, {"branch": 1, "at": "q = (1/5, 1/3, 0)", "equivalent_wavevectors": 4, "frequency_cm-1": 46, "speed_km_per_s": 3.7, "lifetime_ps": 17, "percent_of_heat": 3.9}, {"branch": 1, "at": "q = (0, 0, 1/7)", "equivalent_wavevectors": 2, "frequency_cm-1": 34, "speed_km_per_s": 4.2, "lifetime_ps": 27, "percent_of_heat": 3.5}, {"branch": 2, "at": "q = (1/5, 0, 1/7)", "equivalent_wavevectors": 4, "frequency_cm-1": 45, "speed_km_per_s": 3.8, "lifetime_ps": 18, "percent_of_heat": 3.4}], "heat_capacity_weighted_anharmonic_linewidth_percent_of_frequency": 1.7, "cubic_forces_at_classical_thermal_displacements_percent_of_harmonic": 14, "four_phonon_percent_of_heat_carrying_phonons_scattering": 10, "tunnelling_percent_of_conductivity": 15}, "structure": {"cell": {"a": 9.255, "b": 10.281, "c": 5.949}, "sites": [["Sr", "2a", 0, 0, 0], ["Nb", "4g", 0.1195, 0.335, 0], ["Nb", "4h", 0.117, 0.8371, 0.5], ["Nb", "8i", 0.1253, 0.5767, 0.2313], ["O", "2b", 0, 0, 0.5], ["O", "2d", 0, 0.5, 0.5], ["O", "4g", 0.2365, 0.1514, 0], ["O", "4h", 0.233, 0.6802, 0.5], ["O", "8i", 0.0057, 0.7537, 0.2466], ["O", "8i", 0.2393, 0.9136, 0.2468]], "relaxed_in": "r²SCAN", "starting_structure": "a measured one from the Crystallography Open Database"}, "ground_state": {"method": "r²SCAN", "program": "dft", "energy_above_hull_meV_per_atom": 0, "magnetic_order": "none"}, "notes_on_the_results": {"notes": ["The conductivity would be 16% higher without four-phonon scattering, and unchanged in the relaxation-time approximation.", "Our own correction for the longest sound waves, which phono3py's mesh samples poorly, gives 14% of the conductivity.", "Tunnelling isn't calculated again for the mean values without four-phonon scattering, with one isotope of each element and in grains, but is held at 0.54 W/(m K).", "By the fitted force constants, the lowest optical mode at Γ is 50 cm⁻¹, moving the atoms mostly along c, with 85% of its kinetic energy on Sr; and the lowest mode of the waves that double the cell, at q = (0, 1/2, 0), is 49 cm⁻¹, moving the atoms mostly along c, with 75% of its kinetic energy on Sr and 19% on Nb.", "A separate calculation of its harmonic spectrum, by frozen waves, found no imaginary mode at its own wavevectors.", "The remaining notes are on the crystal's structure and ground state.", "In r²SCAN, a gap as narrow as this crystal's is often half the real one, or less."]}, "run_times": {"this_property": ["Drawing of randomly displaced supercells: 3 s on 4 vCPUs (Intel Xeon).", "r²SCAN single point, 40 runs: from 76 s (138 atoms, 12 k-points) to 17 min (230 atoms, 32 k-points) on 16 vCPUs (AMD EPYC), summing to 2.9 h.", "r²SCAN DFPT permittivity and Born charges with their ground state (46 atoms, 72 k-points, further k-points of its own for the field's response): 4.8 min on 16 vCPUs (AMD EPYC).", "phono3py and FourPhonon, phonon Boltzmann transport with three-phonon scattering and randomly sampled four-phonon processes, after a fit of force constants to given forces (46 atoms, 105 three-phonon q-points): 10 min on 16 vCPUs (Intel Xeon).", "Together these used 50 vCPU-hours."]}}